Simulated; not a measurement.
{"material": "AlN, as a (0001) film at +1% biaxial strain", "series": ["AlN, in a cell of 48 formula units, as a film: the strain changes", "Wurtzites, in a cell of 48 formula units, as a film at +1% strain: the host changes"], "method": "Plane-wave PAW DFT in our DFT code, with static nuclei, in a neutral periodic cell of 48 formula units, Al48N48. Structures were searched with the learned potential PET-MAD, which also proposed the steps, and relaxed on r²SCAN+rVV10's forces at the k-point (¼, ¼, ¼). Values in r²SCAN, PBEsol and LDA are each relaxed again in that functional, on its own lattice, and HSE06's are single points on the r²SCAN+rVV10 structures. Energies, gaps and charges are taken on four k-points that include Γ, after a search for lower electronic states, which also tries spin in the main method, and in the others if the gap is narrow. A gap is between the last filled and the first empty level there, a defect's included. The smooth cutoff is centred at 570 eV, or 510 eV in HSE06. The film is a bulk cell with no surfaces, whose plane is held at this strain from the same composition's stress-free wurtzite phase (positive is tensile). Its height is free. The RPA (with screening to 400 eV) and G₀W₀ are single points on r²SCAN's orbitals, with the r²SCAN+rVV10 structures folded back to their small cells (8×8×5 k-points for 4 atoms). Coordinations are Hoppe's effective ones, with their weighted bond lengths. The layered structure is the wurtzite's own cell, relaxed with each column's mean buckling held at zero, so it needn't be a minimum. Two cells' levels are lined up by the mean electrostatic potential at their N atoms. There is no vibrational, surface or interface energy.", "known_errors": ["The checks against measurements give mean differences, for r²SCAN+rVV10 unless another method is named. Our marks were set beforehand. A value's is in brackets, and changes between compositions or stresses have to be within 50% of their size, with 80% going the right way.", "The lattice constant a, against AlScN and GaScN films: 0.8% off on 13 values (mark 1%); the changes are 31% off; 9 of 9 go the right way. This met our marks.", "The ratio c/a, against AlScN, AlBN, GaScN and ZnMgO films: 0.9% off on 20 values (mark 1.5%); the changes are 33% off; 12 of 12 go the right way. This met our marks.", "The HSE06 gap, against AlScN, AlBN, AlYN and ZnMgO films: 12% off on 13 values (mark 10%); the changes are 39% off; 7 of 8 go the right way. This missed our marks.", "The dopant's share past which rock salt is lower than wurtzite, against where it first appears in films: 33% off on 4 values (mark 25%). This missed our marks. It's 49% against 35 to 40% in AlScN, 37% against 58% in ZnMgO, and 19% against 30% in AlCrN.", "Other dopants weren't checked, nor the effects of vacancies or strain.", "VASP's r²SCAN+rVV10 differs by 1% on 7 energies (of 339 meV per formula unit on average).", "In undoped crystals, on 33 energies (of 350 meV per formula unit on average), the differences from the RPA are 3% for r²SCAN+rVV10, 5% for r²SCAN, 9% for PBEsol, 6% for LDA and 4% for HSE06.", "A doped cell's stress-free phases are searched twice, the second time harder. So a lower form may remain.", "Another quasi-random arrangement of the dopants changed 36 energies between phases by 5% on average, and 27 meV per formula unit at most."], "energy_over_the_wurtzite_phase_meV_per_formula_unit": {"layered hexagonal (held flat)": {"r²SCAN+rVV10": 356.3, "r²SCAN": 363.1, "PBEsol": 321.0, "LDA": 325.9, "HSE06": 353.6, "RPA@r²SCAN": 359.3, "methods_agree_on_the_sign": "yes"}}, "lowest_of_these": {"r²SCAN+rVV10": "wurtzite", "r²SCAN": "wurtzite", "PBEsol": "wurtzite", "LDA": "wurtzite", "HSE06": "wurtzite", "RPA@r²SCAN": "wurtzite"}, "changes": {"from": "AlN, as a (0001) film at 0% biaxial strain", "the layered hexagonal (held flat) phase's energy over the wurtzite phase's, in meV per formula unit": {"r²SCAN+rVV10": -78.6, "r²SCAN": -77.2, "PBEsol": -76.0, "LDA": -79.4, "HSE06": -77.5, "RPA@r²SCAN": -76.5, "methods_agree_on_the_sign": "yes"}, "the wurtzite phase's gap, in eV": {"r²SCAN+rVV10": -0.21, "r²SCAN": -0.21, "PBEsol": -0.2, "LDA": -0.21, "HSE06": -0.22, "G₀W₀@r²SCAN": -0.23, "methods_agree_on_the_sign": "yes"}, "the wurtzite phase's last filled and first empty levels, in eV": {"HSE06": [0.13, -0.09]}}, "phases": {"wurtzite": {"search": "PET-MAD relaxed 1 start, of which 1 kept this phase, and r²SCAN+rVV10 refined 1.", "r²SCAN+rVV10": {"a_A": 3.135, "c_A": 4.944, "c_over_a": 1.577, "mean_u": 0.3844, "least_and_most_buckling_of_a_column_A": [0.57, 0.57], "volume_per_cation_site_A3": 21.04, "by_element": {"Al": {"coordination": 4.0, "bond_A": 1.899, "bader_charge_e": 2.5}, "N": {"coordination": 4.0, "bond_A": 1.899, "bader_charge_e": -2.5}}, "mean_stress_in_the_plane_GPa": 4.7}, "r²SCAN": {"a_A": 3.138, "c_A": 4.951}, "PBEsol": {"a_A": 3.144, "c_A": 4.952}, "LDA": {"a_A": 3.119, "c_A": 4.913}, "gap_eV": {"r²SCAN+rVV10": 4.68, "r²SCAN": 4.69, "PBEsol": 3.91, "LDA": 4.21, "HSE06": 5.41, "G₀W₀@r²SCAN": 6.19}}, "layered hexagonal (held flat)": {"r²SCAN+rVV10": {"a_A": 3.135, "c_A": 4.338, "c_over_a": 1.384, "mean_u": 0.5, "least_and_most_buckling_of_a_column_A": [0.0, 0.0], "volume_per_cation_site_A3": 18.46, "by_element": {"Al": {"coordination": 3.8, "bond_A": 1.848, "bader_charge_e": 2.53}, "N": {"coordination": 3.8, "bond_A": 1.848, "bader_charge_e": -2.53}}, "mean_stress_in_the_plane_GPa": -28.0}, "r²SCAN": {"a_A": 3.138, "c_A": 4.352}, "PBEsol": {"a_A": 3.144, "c_A": 4.347}, "LDA": {"a_A": 3.119, "c_A": 4.298}, "gap_eV": {"r²SCAN+rVV10": 4.27, "r²SCAN": 4.26, "PBEsol": 3.54, "LDA": 3.87, "HSE06": 4.97}, "last_filled_and_first_empty_levels'_shifts_from_the_wurtzite_phase_eV": {"HSE06": [1.37, 0.93]}}}, "r²SCAN+rVV10_structure_of_the_wurtzite_phase": {"cell_A": [[9.404, 0.0, 0.0], [0.0, 10.859, 0.0], [0.0, 0.0, 9.889]], "fractional_positions": {"Al": "0.0000 0.0000 0.0000; 0.1667 0.2500 0.0000; 0.0000 0.1667 0.2500; 0.1667 0.4167 0.2500; 0.0000 0.0000 0.5000; 0.1667 0.2500 0.5000; 0.0000 0.1667 0.7500; 0.1667 0.4167 0.7500; 0.0000 0.5000 0.0000; 0.1667 0.7500 0.0000; 0.0000 0.6667 0.2500; 0.1667 0.9167 0.2500; 0.0000 0.5000 0.5000; 0.1667 0.7500 0.5000; 0.0000 0.6667 0.7500; 0.1667 0.9167 0.7500; 0.3333 0.0000 0.0000; 0.5000 0.2500 0.0000; 0.3333 0.1667 0.2500; 0.5000 0.4167 0.2500; 0.3333 0.0000 0.5000; 0.5000 0.2500 0.5000; 0.3333 0.1667 0.7500; 0.5000 0.4167 0.7500; 0.3333 0.5000 0.0000; 0.5000 0.7500 0.0000; 0.3333 0.6667 0.2500; 0.5000 0.9167 0.2500; 0.3333 0.5000 0.5000; 0.5000 0.7500 0.5000; 0.3333 0.6667 0.7500; 0.5000 0.9167 0.7500; 0.6667 0.0000 0.0000; 0.8333 0.2500 0.0000; 0.6667 0.1667 0.2500; 0.8333 0.4167 0.2500; 0.6667 0.0000 0.5000; 0.8334 0.2500 0.5000; 0.6667 0.1667 0.7500; 0.8333 0.4167 0.7500; 0.6667 0.5000 0.0000; 0.8333 0.7500 0.0000; 0.6667 0.6667 0.2500; 0.8333 0.9167 0.2500; 0.6667 0.5000 0.5000; 0.8333 0.7500 0.5000; 0.6667 0.6667 0.7500; 0.8333 0.9167 0.7500", "N": "0.0000 0.0000 0.1922; 0.1667 0.2500 0.1922; 0.0000 0.1667 0.4422; 0.1667 0.4167 0.4422; 0.0000 0.0000 0.6922; 0.1667 0.2500 0.6922; 0.0000 0.1667 0.9422; 0.1667 0.4167 0.9422; 0.0000 0.5000 0.1922; 0.1667 0.7500 0.1922; 0.0000 0.6667 0.4422; 0.1667 0.9167 0.4422; 0.0000 0.5000 0.6922; 0.1667 0.7500 0.6922; 0.0000 0.6667 0.9422; 0.1667 0.9167 0.9422; 0.3333 0.0000 0.1922; 0.5000 0.2500 0.1922; 0.3333 0.1667 0.4422; 0.5000 0.4167 0.4422; 0.3333 0.0000 0.6922; 0.5000 0.2500 0.6922; 0.3333 0.1667 0.9422; 0.5000 0.4167 0.9422; 0.3333 0.5000 0.1922; 0.5000 0.7500 0.1922; 0.3333 0.6667 0.4422; 0.5000 0.9167 0.4422; 0.3333 0.5000 0.6922; 0.5000 0.7500 0.6922; 0.3333 0.6667 0.9422; 0.5000 0.9167 0.9422; 0.6667 0.0000 0.1922; 0.8333 0.2500 0.1922; 0.6667 0.1667 0.4422; 0.8333 0.4167 0.4422; 0.6667 0.0000 0.6922; 0.8333 0.2500 0.6922; 0.6667 0.1667 0.9422; 0.8333 0.4167 0.9422; 0.6667 0.5000 0.1922; 0.8333 0.7500 0.1922; 0.6667 0.6667 0.4422; 0.8333 0.9167 0.4422; 0.6667 0.5000 0.6922; 0.8333 0.7500 0.6922; 0.6667 0.6667 0.9422; 0.8333 0.9167 0.9422"}}, "run_times": ["one phase's search with PET-MAD, and its r²SCAN+rVV10 relaxations in our DFT code (96 atoms): 56 s on 4 vCPUs (AMD EPYC).", "one phase's r²SCAN+rVV10 relaxations in our DFT code as a clamped film, with starts and steps from PET-MAD (96 atoms): 68 s on 4 vCPUs (AMD EPYC).", "one route's r²SCAN+rVV10 relaxations and elastic bands in our DFT code, with starts and steps from PET-MAD (96 atoms): 611 s on 4 vCPUs (AMD EPYC).", "r²SCAN+rVV10 single points in our DFT code, with a search for lower electronic states and Bader charges (96 atoms): 152 s on 8 vCPUs (AMD EPYC).", "the phases, bands and saddle relaxed again in r²SCAN, in our DFT code, with steps from PET-MAD (96 atoms): 338 s on 4 vCPUs (AMD EPYC).", "r²SCAN single points in our DFT code, with a search for lower electronic states (96 atoms): 33 s on 8 vCPUs (AMD EPYC).", "the phases, bands and saddle relaxed again in PBEsol, in our DFT code, with steps from PET-MAD (96 atoms): 208 s on 4 vCPUs (AMD EPYC).", "PBEsol single points in our DFT code, with a search for lower electronic states (96 atoms): 25 s on 8 vCPUs (AMD EPYC).", "the phases, bands and saddle relaxed again in LDA, in our DFT code, with steps from PET-MAD (96 atoms): 210 s on 4 vCPUs (AMD EPYC).", "LDA single points in our DFT code, with a search for lower electronic states (96 atoms): 21 s on 8 vCPUs (AMD EPYC).", "HSE06 single points in our DFT code, with a search for lower electronic states (96 atoms): 25 s on one H200.", "single point with r²SCAN, then the RPA, in our DFT code, 3 runs (4 atoms): 11 to 13 s each on one H200.", "single point with r²SCAN, then GW, in our DFT code (4 atoms): 8 s on one H200."]}